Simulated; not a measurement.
{"formula": "MgSiP2", "space_group": "I-42d", "property": "relaxed structure and formation energy", "method": {"name": "r²SCAN", "program": "dft", "known_error": "On compounds other than oxides and halides in our tests, it missed measured formation enthalpies by 0.06 eV per atom and volumes by 1.6% on average. Its competing phases and elements may have used one too. Put on one zero, their energies agreed within 0.13 meV per atom in nine of ten, but about one magnetic run in fifty ended in another state."}, "notes": ["A learned potential took the relaxation's first steps, and DFT finished it. No distortion of lower symmetry was looked for, except any that an order of spins or orbitals brings, so the crystal may be unstable against one.", "The hull is built from a list of measured and predicted phases of these elements, in the same method. Most of those were relaxed by a learned potential and then loosely by DFT, which in a few left the potential's cell as it was.", "The formation energy is relative to hcp Mg, diamond Si and black P (measured enthalpies usually start from red P or else from white P, which lies higher).", "Our list of phases has no other structure of this formula, so none was compared.", "The gap in r²SCAN is typically 20 to 30% too narrow, by our tests."], "structure": {"cell": {"a": 5.722, "c": 10.192}, "sites": [["Mg", "4a", 0, 0, 0], ["Si", "4b", 0, 0, 0.5], ["P", "8d", 0.2927, 0.25, 0.125]], "relaxed_in": "r²SCAN", "before_relaxation": {"source": "a calculated one from the Open Quantum Materials Database", "space_group": "I-42d", "cell": {"a": 5.737, "c": 10.253}, "sites": [["Mg", "4a", 0, 0, 0], ["Si", "4b", 0, 0, 0.5], ["P", "8d", 0.2911, 0.25, 0.125]]}}, "values": {"formation_energy_eV_per_atom": -0.527, "energy_above_hull_meV_per_atom": 0, "cohesive_energy_eV_per_atom": 3.81, "band_gap_eV": 1.62, "gap_is_direct": true, "least_direct_gap_eV": 1.62, "density_g_per_cm3": 2.28, "volume_Å3_per_atom": 20.86, "magnetic_order": "none", "dimensions_of_bonding": 3, "is_polar": false, "nearest_neighbours_Å": {"Si–P": 2.25, "Mg–P": 2.54}, "neighbours": {"Mg": "4 P at 2.54 Å [MgP₄ tetrahedron, angles 105 to 120°]", "Si": "4 P at 2.25 Å [SiP₄ tetrahedron]", "P": "2 Si at 2.25 Å (116° apart) and 2 Mg at 2.54 Å"}, "shortest_distances_of_other_pairs_Å": {"Mg–Mg": 3.83, "Mg–Si": 3.83, "Si–Si": 3.83}, "lowest_mixture_of_other_formulas": [{"formula": "SiP", "space_group": "Cmc2_1", "share_of_atoms": 0.5, "formation_energy_eV_per_atom": -0.182, "structure_is_from": "the Materials Project"}, {"formula": "Mg3P2", "space_group": "Ia-3", "share_of_atoms": 0.375, "formation_energy_eV_per_atom": -0.824, "structure_is_from": "the Materials Project"}, {"formula": "MgP4", "space_group": "P2_1/c", "share_of_atoms": 0.125, "formation_energy_eV_per_atom": -0.399, "structure_is_from": "the Materials Project"}], "energy_above_that_mixture_meV_per_atom": -77}, "measured": ["The measured band gap is 2.34 eV, at an unstated temperature, from the optical transmission cut-off, on a single crystal, taken here to be of the form with space group I-42d (Chen et al., Advanced Science, 2022).", "A measured gap includes the effects of vibrations and of spin–orbit coupling, which usually narrow it, and an optical one is lower again by the exciton's binding. Where the gap is indirect, a value that isn't said to be direct or indirect may be the lowest direct gap.", "Measured: band gap 2.34 eV (chalcopyrite, UV-vis-NIR transmittance).", "Measured: band gap 2.03 eV (chalcopyrite).", "Measured: band gap 2.2 eV.", "Measured: density 2.296 g/cm³ (chalcopyrite, X-ray).", "Measured: density 2.29 g/cm³ (chalcopyrite, from lattice constants).", "Measured: volume 20.65 Å³/atom (diffraction)."], "notes_on_the_results": {"notes": ["Through its 4 P, Mg shares corners with 4 Mg (Mg–P–Mg 98°) and 8 Si. Through its 4 P, Si shares corners with 8 Mg and 4 Si (Si–P–Si 116°).", "The relaxed crystal is itself among the listed phases, one from the Materials Project, and the Materials Project or the COD lists a sample in its space group.", "No moments survive from a start with parallel spins.", "The band gap is direct, at Γ."]}, "run_times": {"relaxation_and_ground_state": ["r²SCAN single point, 2 runs (8 atoms): 9 s (245 k-points) and 12 s (75 k-points, spin-polarised) on 4 vCPUs (Intel Xeon).", "r²SCAN relaxation (8 atoms, 75 k-points, 5 steps): 9 s on 4 vCPUs (Intel Xeon 6975P-C).", "r²SCAN single point with band energies, 2 runs (8 atoms, 75 k-points): 7 s (bands at 3 k-points) and 12 s (bands at 59 k-points) on 4 vCPUs (Intel Xeon).", "Together these used 3.3 vCPU-minutes."]}}